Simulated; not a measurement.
{"formula": "Ag2HgAuI6", "space_group": "P1", "property": "orbital make-up of the electronic states", "method": {"name": "r²SCAN+rVV10, with Löwdin's projections of the states", "program": "our DFT code", "known_error": "In our tests on 61 crystals, our DFT code and VASP agreed within 0.05 eV on a centre and 1 point on a share nine times in ten, but another choice of orbitals often changes a share by 10 to 60% of itself, and typically moves a centre by 0.1 eV, or by 0.3 for an early metal's d and 0.7 for a metal's p."}, "notes": ["Our DFT code projects the states on free atoms' orbitals, made orthogonal by Löwdin's method, and our own script averages over energy, so counts and shares are approximate.", "A shell's centre is the mean energy of the middle 80% of its filled states, over all its element's atoms, and its marks are the means around their 10% and 90% points. Its count includes its share of the bonds, so a formally empty shell has one too.", "Energies are from the valence-band top, and states are counted down to −12 eV, or −17 for Hg 5d and I 5p. A shell may have gaps between its marks, so its centre is a mean and needn't be a level. Weight in a distant band can pull a mark far out, and the centre too.", "The shares of the highest filled and the lowest empty state are means over any states that are degenerate with them. Those within 0.3 eV can differ, since a flatter band nearby can outweigh that state.", "The rest of the states lies in shells that aren't named, such as most elements' outer s, or in no orbital, as between the atoms. Most metals' empty p shells aren't projected on, so their neighbours' counts and shares take in part of that weight.", "These states are calculated without spin–orbit coupling, which would split Au 5d, Hg 5d and I 5p.", "The remaining notes are on the crystal's structure and ground state.", "r²SCAN+rVV10 can choose the wrong magnetic order, or give one to a crystal that really has none."], "caution": "The crystal's structure or ground state is in some doubt; see the notes after the results.", "values": {"filled_shells": {"Ag 4d": {"electrons_per_atom": 9.9, "centre_eV": -3.29, "lower_mark_eV": -4.2, "upper_mark_eV": -1.7}, "Hg 5d": {"electrons_per_atom": 10.0, "centre_eV": -7.1, "lower_mark_eV": -7.4, "upper_mark_eV": -6.4}, "Au 5d": {"electrons_per_atom": 9.5, "centre_eV": -3.83, "lower_mark_eV": -5.1, "upper_mark_eV": -2.0}, "I 5p": {"electrons_per_atom": 5.4, "centre_eV": -2.51, "lower_mark_eV": -4.8, "upper_mark_eV": -0.9}}, "shares_within_0.3_eV_of_the_valence_band_top_percent": {"I 5p": 72, "Au 5d": 18, "Ag 4d": 5, "Hg 5d": 1, "the rest": 5}, "shares_within_0.3_eV_of_the_conduction_band_bottom_percent": {"I 5p": 68, "Au 5d": 23, "Ag 4d": 3, "Hg 5d": 1, "the rest": 6}, "shares_of_the_highest_filled_state_percent": {"I 5p": 73, "Au 5d": 16, "Ag 4d": 6, "Hg 5d": 1, "the rest": 4}, "shares_of_the_lowest_empty_state_percent": {"I 5p": 67, "Au 5d": 25, "Ag 4d": 2, "the rest": 6}}, "structure": {"cell": {"a": 7.484, "b": 7.454, "c": 7.285, "alpha": 72.34, "beta": 66.71, "gamma": 72.79}, "sites": [["Ag", "1a", 0, 0, 0], ["Ag", "1a", 0.4112, 0.428, 0.6978], ["Hg", "1a", 0.5841, 0.8249, 0.8611], ["Au", "1a", 0.1457, 0.3732, 0.2875], ["I", "1a", 0.0394, 0.6198, -0.0509], ["I", "1a", 0.2725, 0.1425, 0.6274], ["I", "1a", 0.3634, 0.617, 0.2637], ["I", "1a", 0.5873, 0.1246, 0.0003], ["I", "1a", 0.7222, 0.6305, 0.5608], ["I", "1a", 0.9191, 0.1257, 0.3515]], "relaxed_in": "r²SCAN+rVV10", "starting_structure": "a calculated one from the Alexandria database"}, "ground_state": {"method": "r²SCAN+rVV10", "program": "our DFT code", "energy_above_hull_meV_per_atom": 58, "magnetic_order": "antiferromagnetic"}, "notes_on_the_results": {"notes": ["The remaining notes are on the crystal's structure and ground state.", "The crystal's relaxation moved far from the starting structure.", "The ground state's band edges weren't searched for again with spin–orbit coupling, so its gap with that may be too wide.", "In r²SCAN+rVV10, a gap as narrow as this crystal's is often half the real one, or less."]}, "run_times": {"this_property": ["Our DFT code, r²SCAN+rVV10 single point with density of states (20 atoms, 75 k-points, 320-point k-mesh for the density of states, spin-polarised): 17 min on 16 vCPUs (Intel Xeon)."]}}